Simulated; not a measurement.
{"formula": "AlNb3(PO4)6", "space_group": "R3", "property": "infrared spectrum", "method": {"name": "r²SCAN, from the harmonic vibrations at Γ and the Born charges", "program": "dft", "known_error": "In our tests of r²SCAN on 200 measured infrared and Raman lines of 41 crystals, half of the frequencies were within 1.6% and nine in ten within 7%, soft ones worst, but no intensity was compared with a measurement."}, "notes": ["By symmetry, the optical modes are 33A + 33E, seen in both Raman and infrared spectra.", "Only a few kinds of bond are examined in naming a mode's motion, so it may also stretch others.", "The lines are at their harmonic, transverse frequencies. Stability away from Γ wasn't calculated. Intensities are areas, averaged over directions and for a mole of the formula as it's written. A relative one has the largest as 100. Brackets give the direction of the field that is absorbed. Only the main shares of the kinetic energy are given.", "The remaining notes are on the crystal's structure and ground state.", "In a wide-gap oxide of Ti, V, Nb, Ta, Mo or W, the gap in r²SCAN is typically 0 to 15% below the measured edge of absorption, by our tests."], "values": {"infrared_active_lines": 66, "strongest_line_cm-1": 911, "its_intensity_km_per_mol": 13157, "total_intensity_km_per_mol": 52274, "highest_polar_longitudinal_frequency_cm-1": 1328, "lines": [{"frequency_cm-1": 47, "symmetry": "E (⊥ c)", "relative_intensity": 0, "raman_active": true, "kinetic_energy": "O 91%", "motion": "turns PO₄ groups"}, {"frequency_cm-1": 57, "symmetry": "A (∥ c)", "relative_intensity": 0, "raman_active": true, "kinetic_energy": "O 98%", "motion": "turns PO₄ groups"}, {"frequency_cm-1": 119, "symmetry": "E (⊥ c)", "relative_intensity": 0, "raman_active": true, "kinetic_energy": "O 87%", "motion": "turns PO₄ groups"}, {"frequency_cm-1": 131, "symmetry": "A (∥ c)", "relative_intensity": 0, "raman_active": true, "kinetic_energy": "O 70%, Nb 27%", "motion": "turns PO₄ groups"}, {"frequency_cm-1": 138, "symmetry": "E (⊥ c)", "relative_intensity": 0, "raman_active": true, "kinetic_energy": "O 85%"}, {"frequency_cm-1": 153, "symmetry": "A (∥ c)", "relative_intensity": 0, "raman_active": true, "kinetic_energy": "Nb 41%, O 36%, P 23%"}, {"frequency_cm-1": 153, "symmetry": "E (⊥ c)", "relative_intensity": 0, "raman_active": true, "kinetic_energy": "O 51%, Nb 30%, P 18%"}, {"frequency_cm-1": 159, "symmetry": "A (∥ c)", "relative_intensity": 0, "raman_active": true, "kinetic_energy": "O 71%, P 20%", "motion": "shifts PO₄ groups"}, {"frequency_cm-1": 169, "symmetry": "E (⊥ c)", "relative_intensity": 1, "raman_active": true, "kinetic_energy": "Nb 45%, O 34%, P 21%"}, {"frequency_cm-1": 175, "symmetry": "A (∥ c)", "relative_intensity": 0, "raman_active": true, "kinetic_energy": "O 67%, Nb 18%"}, {"frequency_cm-1": 184, "symmetry": "A (∥ c)", "relative_intensity": 0, "raman_active": true, "kinetic_energy": "O 75%, P 17%"}, {"frequency_cm-1": 194, "symmetry": "E (⊥ c)", "relative_intensity": 3, "raman_active": true, "kinetic_energy": "O 49%, Nb 24%, P 20%"}, {"frequency_cm-1": 197, "symmetry": "A (∥ c)", "relative_intensity": 0, "raman_active": true, "kinetic_energy": "O 88%", "motion": "turns PO₄ groups"}, {"frequency_cm-1": 217, "symmetry": "E (⊥ c)", "relative_intensity": 0, "raman_active": true, "kinetic_energy": "O 85%", "motion": "turns PO₄ groups"}, {"frequency_cm-1": 219, "symmetry": "A (∥ c)", "relative_intensity": 0, "raman_active": true, "kinetic_energy": "O 79%"}, {"frequency_cm-1": 239, "symmetry": "E (⊥ c)", "relative_intensity": 0, "raman_active": true, "kinetic_energy": "O 87%", "motion": "turns PO₄ groups"}, {"frequency_cm-1": 271, "symmetry": "E (⊥ c)", "relative_intensity": 4, "raman_active": true, "kinetic_energy": "O 77%, Nb 18%"}, {"frequency_cm-1": 274, "symmetry": "A (∥ c)", "relative_intensity": 2, "raman_active": true, "kinetic_energy": "O 66%, Nb 30%"}, {"frequency_cm-1": 280, "symmetry": "A (∥ c)", "relative_intensity": 8, "raman_active": true, "kinetic_energy": "O 68%, Nb 28%"}, {"frequency_cm-1": 282, "symmetry": "E (⊥ c)", "relative_intensity": 0, "raman_active": true, "kinetic_energy": "O 77%, Nb 18%"}, {"frequency_cm-1": 295, "symmetry": "E (⊥ c)", "relative_intensity": 2, "raman_active": true, "kinetic_energy": "O 85%"}, {"frequency_cm-1": 298, "symmetry": "A (∥ c)", "relative_intensity": 2, "raman_active": true, "kinetic_energy": "O 74%"}, {"frequency_cm-1": 312, "symmetry": "E (⊥ c)", "relative_intensity": 10, "raman_active": true, "kinetic_energy": "O 83%"}, {"frequency_cm-1": 318, "symmetry": "A (∥ c)", "relative_intensity": 3, "raman_active": true, "kinetic_energy": "O 78%, Nb 18%"}, {"frequency_cm-1": 325, "symmetry": "E (⊥ c)", "relative_intensity": 18, "raman_active": true, "kinetic_energy": "O 61%, Nb 31%"}, {"frequency_cm-1": 326, "symmetry": "A (∥ c)", "relative_intensity": 5, "raman_active": true, "kinetic_energy": "O 75%"}, {"frequency_cm-1": 349, "symmetry": "E (⊥ c)", "relative_intensity": 31, "raman_active": true, "kinetic_energy": "O 67%"}, {"frequency_cm-1": 364, "symmetry": "A (∥ c)", "relative_intensity": 12, "raman_active": true, "kinetic_energy": "O 64%, Al 29%"}, {"frequency_cm-1": 376, "symmetry": "E (⊥ c)", "relative_intensity": 1, "raman_active": true, "kinetic_energy": "O 97%", "motion": "bends PO₄ groups"}, {"frequency_cm-1": 384, "symmetry": "A (∥ c)", "relative_intensity": 2, "raman_active": true, "kinetic_energy": "O 79%"}, {"frequency_cm-1": 388, "symmetry": "E (⊥ c)", "relative_intensity": 11, "raman_active": true, "kinetic_energy": "O 64%, Al 28%"}, {"frequency_cm-1": 416, "symmetry": "E (⊥ c)", "relative_intensity": 0, "raman_active": true, "kinetic_energy": "O 94%", "motion": "bends PO₄ groups"}, {"frequency_cm-1": 419, "symmetry": "A (∥ c)", "relative_intensity": 0, "raman_active": true, "kinetic_energy": "O 94%", "motion": "bends PO₄ groups"}, {"frequency_cm-1": 427, "symmetry": "E (⊥ c)", "relative_intensity": 1, "raman_active": true, "kinetic_energy": "O 86%", "motion": "bends PO₄ groups"}, {"frequency_cm-1": 445, "symmetry": "A (∥ c)", "relative_intensity": 0, "raman_active": true, "kinetic_energy": "O 97%", "motion": "bends PO₄ groups"}, {"frequency_cm-1": 449, "symmetry": "E (⊥ c)", "relative_intensity": 0, "raman_active": true, "kinetic_energy": "O 86%", "motion": "bends PO₄ groups"}, {"frequency_cm-1": 451, "symmetry": "A (∥ c)", "relative_intensity": 0, "raman_active": true, "kinetic_energy": "O 94%", "motion": "bends PO₄ groups"}, {"frequency_cm-1": 470, "symmetry": "A (∥ c)", "relative_intensity": 0, "raman_active": true, "kinetic_energy": "O 63%, Al 19%, Nb 18%"}, {"frequency_cm-1": 539, "symmetry": "E (⊥ c)", "relative_intensity": 0, "raman_active": true, "kinetic_energy": "O 57%, P 40%", "motion": "bends PO₄ groups"}, {"frequency_cm-1": 562, "symmetry": "A (∥ c)", "relative_intensity": 0, "raman_active": true, "kinetic_energy": "O 56%, P 40%", "motion": "bends PO₄ groups"}, {"frequency_cm-1": 563, "symmetry": "E (⊥ c)", "relative_intensity": 0, "raman_active": true, "kinetic_energy": "P 53%, O 46%", "motion": "bends PO₄ groups"}, {"frequency_cm-1": 569, "symmetry": "A (∥ c)", "relative_intensity": 0, "raman_active": true, "kinetic_energy": "O 44%, P 43%", "motion": "bends PO₄ groups"}, {"frequency_cm-1": 584, "symmetry": "E (⊥ c)", "relative_intensity": 0, "raman_active": true, "kinetic_energy": "O 50%, P 36%", "motion": "bends PO₄ groups"}, {"frequency_cm-1": 587, "symmetry": "A (∥ c)", "relative_intensity": 0, "raman_active": true, "kinetic_energy": "O 52%, P 47%", "motion": "bends PO₄ groups"}, {"frequency_cm-1": 605, "symmetry": "E (⊥ c)", "relative_intensity": 0, "raman_active": true, "kinetic_energy": "O 52%, P 34%", "motion": "bends PO₄ groups"}, {"frequency_cm-1": 609, "symmetry": "A (∥ c)", "relative_intensity": 0, "raman_active": true, "kinetic_energy": "O 54%, P 32%", "motion": "bends PO₄ groups"}, {"frequency_cm-1": 629, "symmetry": "A (∥ c)", "relative_intensity": 5, "raman_active": true, "kinetic_energy": "O 56%, P 44%", "motion": "bends PO₄ groups"}, {"frequency_cm-1": 635, "symmetry": "E (⊥ c)", "relative_intensity": 0, "raman_active": true, "kinetic_energy": "O 57%, P 38%", "motion": "bends PO₄ groups"}, {"frequency_cm-1": 663, "symmetry": "E (⊥ c)", "relative_intensity": 0, "raman_active": true, "kinetic_energy": "O 61%, P 30%", "motion": "bends PO₄ groups"}, {"frequency_cm-1": 671, "symmetry": "A (∥ c)", "relative_intensity": 0, "raman_active": true, "kinetic_energy": "O 62%, P 27%", "motion": "bends PO₄ groups"}, {"frequency_cm-1": 911, "symmetry": "E (⊥ c)", "relative_intensity": 100, "raman_active": true, "kinetic_energy": "O 67%, P 33%", "motion": "stretches P–O antisymmetrically"}, {"frequency_cm-1": 921, "symmetry": "E (⊥ c)", "relative_intensity": 26, "raman_active": true, "kinetic_energy": "O 69%, P 31%", "motion": "stretches P–O antisymmetrically"}, {"frequency_cm-1": 931, "symmetry": "A (∥ c)", "relative_intensity": 61, "raman_active": true, "kinetic_energy": "O 65%, P 35%", "motion": "stretches P–O antisymmetrically"}, {"frequency_cm-1": 937, "symmetry": "A (∥ c)", "relative_intensity": 3, "raman_active": true, "kinetic_energy": "O 64%, P 35%", "motion": "stretches P–O antisymmetrically"}, {"frequency_cm-1": 948, "symmetry": "E (⊥ c)", "relative_intensity": 8, "raman_active": true, "kinetic_energy": "O 66%, P 34%", "motion": "stretches P–O antisymmetrically"}, {"frequency_cm-1": 959, "symmetry": "E (⊥ c)", "relative_intensity": 26, "raman_active": true, "kinetic_energy": "O 69%, P 31%", "motion": "stretches P–O antisymmetrically"}, {"frequency_cm-1": 1062, "symmetry": "E (⊥ c)", "relative_intensity": 4, "raman_active": true, "kinetic_energy": "O 92%", "motion": "stretches P–O"}, {"frequency_cm-1": 1070, "symmetry": "A (∥ c)", "relative_intensity": 3, "raman_active": true, "kinetic_energy": "O 92%", "motion": "stretches P–O"}, {"frequency_cm-1": 1076, "symmetry": "E (⊥ c)", "relative_intensity": 2, "raman_active": true, "kinetic_energy": "O 94%", "motion": "stretches P–O"}, {"frequency_cm-1": 1120, "symmetry": "A (∥ c)", "relative_intensity": 0, "raman_active": true, "kinetic_energy": "O 100%", "motion": "stretches P–O symmetrically"}, {"frequency_cm-1": 1185, "symmetry": "E (⊥ c)", "relative_intensity": 0, "raman_active": true, "kinetic_energy": "O 66%, P 33%", "motion": "stretches P–O antisymmetrically"}, {"frequency_cm-1": 1201, "symmetry": "A (∥ c)", "relative_intensity": 4, "raman_active": true, "kinetic_energy": "O 74%, P 26%", "motion": "stretches P–O antisymmetrically"}, {"frequency_cm-1": 1206, "symmetry": "A (∥ c)", "relative_intensity": 0, "raman_active": true, "kinetic_energy": "O 71%, P 29%", "motion": "stretches P–O antisymmetrically"}, {"frequency_cm-1": 1218, "symmetry": "E (⊥ c)", "relative_intensity": 25, "raman_active": true, "kinetic_energy": "O 65%, P 35%", "motion": "stretches P–O antisymmetrically"}, {"frequency_cm-1": 1221, "symmetry": "A (∥ c)", "relative_intensity": 9, "raman_active": true, "kinetic_energy": "O 66%, P 34%", "motion": "stretches P–O antisymmetrically"}, {"frequency_cm-1": 1325, "symmetry": "A (∥ c)", "relative_intensity": 0, "raman_active": true, "kinetic_energy": "O 65%, P 35%", "motion": "stretches P–O antisymmetrically"}]}, "structure": {"cell": {"a": 8.595, "c": 22.054}, "sites": [["Al", "3a", 0, 0, 0.0007], ["Nb", "3a", 0, 0, 0.2183], ["Nb", "3a", 0, 0, 0.4995], ["Nb", "3a", 0, 0, 0.7163], ["P", "9b", 0.0046, 0.728, 0.1048], ["P", "9b", 0.015, 0.2958, 0.6089], ["O", "9b", 0.0182, 0.1979, 0.2658], ["O", "9b", 0.0413, 0.8443, 0.0506], ["O", "9b", 0.0322, 0.2003, 0.5522], ["O", "9b", 0.036, 0.8299, 0.764], ["O", "9b", 0.1645, 0.697, 0.116], ["O", "9b", 0.1664, 0.4679, 0.3297], ["O", "9b", 0.164, 0.6919, 0.8302], ["O", "9b", 0.1802, 0.4722, 0.6181]], "relaxed_in": "r²SCAN", "starting_structure": "a calculated one from the Materials Project"}, "ground_state": {"method": "r²SCAN", "program": "dft", "energy_above_hull_meV_per_atom": 0, "magnetic_order": "none"}, "notes_on_the_results": {"notes": ["The Born charges, as means over directions and each element's atoms, are 3.86 for Al, 6.92 for Nb, 4.66 for P and −2.19 for O. A line's dipole needn't follow from the mean Born charges, since their principal values run from 3.02 to 5.92 for P and from −5.37 to −0.89 for O."]}, "run_times": {"this_property": ["r²SCAN DFPT Γ-point phonons, permittivity and Born charges with their ground state (34 atoms, 25 k-points, further k-points of its own for the field's response): 12 min on 4 vCPUs (Intel Xeon Platinum 8175M)."]}}